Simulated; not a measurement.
{"formula": "Cu2ScAlO4", "space_group": "P-3m1", "property": "spin–orbit splittings at the band edges", "method": {"name": "r²SCAN with spin–orbit coupling", "program": "dft", "known_error": "In our tests on 11 semiconductors with no atom heavier than tellurium, r²SCAN's split-off energies were typically 5% under the measured ones (in Carrier and Wei, arXiv:cond-mat/0403409), while its gaps are usually too narrow, and its spin splittings have had only one test against measurement (Sakano et al., arXiv:1205.3005)."}, "notes": ["The bands, and so the gap, were made self-consistent with spin–orbit coupling, with no atom moved.", "The crystal has an inversion, which with time reversal keeps every level twofold, so no band's spins are split.", "Coordinates of k are in the reciprocal axes of the conventional cell.", "The remaining notes are on the crystal's structure and ground state.", "r²SCAN binds monovalent Cu in oxides too weakly against divalent Cu and the metal, by about 0.1 eV for each Cu atom in our test against measurement. So it makes Cu₂O unstable against CuO and Cu, though the real one is stable.", "r²SCAN puts Cu's and Ag's filled d levels too high, so such a compound's gap is typically 0.8 to 1.5 eV too narrow, and can close."], "structure": {"cell": {"a": 3.029, "c": 11.388}, "sites": [["Cu", "2d", "1/3", "2/3", 0.257], ["Sc", "1a", 0, 0, 0], ["Al", "1b", 0, 0, 0.5], ["O", "2d", "1/3", "2/3", 0.0964], ["O", "2d", "1/3", "2/3", 0.4197]], "relaxed_in": "r²SCAN", "starting_structure": "a calculated one from the Open Quantum Materials Database"}, "values": {"r²SCAN_gap_without_the_coupling_eV": 2.2, "r²SCAN_gap_with_the_coupling_eV": 2.19, "valence_top_at": "near k = (0.4, 0.2, 0.5)", "conduction_bottom_at": "Γ", "valence_spin_splitting_meV": 0, "valence_spin_splitting_coefficient_α_eV_Å": 0, "conduction_spin_splitting_meV": 0, "conduction_spin_splitting_coefficient_α_eV_Å": 0}, "ground_state": {"method": "r²SCAN", "program": "dft", "energy_above_hull_meV_per_atom": 83, "magnetic_order": "none"}, "notes_on_the_results": {"notes": ["Without the coupling, neither edge is a threefold level that lies clear of the other bands, so no split-off energy is given."]}, "run_times": {"this_property": ["r²SCAN+SOC single point with band energies (8 atoms, 128 k-points, with a search for the band edges over many further k-points): 11 s on 16 vCPUs (AMD EPYC)."]}}